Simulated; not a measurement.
{"material": "amorphous Y₀.₉Ga₀.₁O₁.₅ on Si", "family": "amorphous insulators on silicon, germanium and other cubic channels", "design": {"channel": "Si", "host": "Y", "guest": "Ga", "share": 0.1, "nitrogen": 0}, "what": "one cell of amorphous Y₀.₉Ga₀.₁O₁.₅", "formula": "Ga4Y36O60", "method": "Quenched from the melt with the learned potential PET-MAD, which also gave the vibrations, and relaxed with its cell in r²SCAN (our DFT code). The gap with vibrations is from one snapshot, so its difference from the gap at rest is noisy. A gap is at Γ. It passes over one filled level for every 20 anions, and up to as many empty ones that are spread over fewer than ten atoms. The optical permittivity is from r²SCAN in VASP.", "check_against_measurements": {"summary": "This method failed its check, against internal photoemission from one group on 12 channels and photoemission from seven groups on silicon. Between channels, a change in the insulator's conduction edge over the channel's valence edge was 0.68 eV off (root mean square), where 0.5 was allowed and predicting no change gives 0.70. A change of insulator was 0.69 eV off for electrons, against 0.64, and 0.87 for holes, against 0.92. Without silica, both were about twice as far off as predicting no change. Against internal photoemission, the conduction edges of insulators other than silica lay 0.5 eV too low on silicon, on average, and 0.5 eV too high on germanium. Barriers for holes were 0.7 eV too high on average, and Al₂O₃'s and HfO₂'s on silicon 0.9 to 2.3 eV too high. Nine of the alloy channels weren't compared, SiGe among them. The channel's gap, which the barrier for electrons subtracts, is unchecked, as are the density, the permittivity and the bonds.", "properties": {}}, "caveats": ["By our own rule, a cell is partly crystallised if its cations' strongest Bragg peak is over half a perfect crystal's. Glassy ones have 0.15 to 0.4 of it, and some lie between.", "The hybrid's gaps of these glasses can miss those of real films by about 2 eV either way. Silica's is 9.9 eV against a measured 8.9 (Afanas'ev and Stesmans, 2000)."], "quench_ps": 13.8, "partly_crystallised": false, "density_g_cm3": 5.025, "optical_permittivity_zz": 3.817, "gap_ev": {"r2scan": 4.14, "hse06": 5.122, "dielectric_dependent_pbe0": 5.962, "dielectric_dependent_pbe0_with_vibrations": 5.619}, "cations": {"Ga": {"anions_around": 4.75, "median_bond_angstrom": 1.9}, "Y": {"anions_around": 6.25, "median_bond_angstrom": 2.289}}, "largest_force_left_ev_angstrom": 0.016, "structure_from_learned_potential": {"lattice_angstrom": [[11.392, 0.0, 0.0], [0.0, 11.392, 0.0], [0.0, 0.0, 11.392]], "sites_fractional": [["Ga", 0.8668, 0.9699, 0.2681], ["O", 0.2695, 0.4078, 0.1977], ["O", 0.7869, 0.3164, 0.0928], ["Y", 0.7979, 0.728, 0.0141], ["Y", 0.1274, 0.2732, 0.9018], ["Y", 0.7166, 0.56, 0.5579], ["Y", 0.4266, 0.2953, 0.2527], ["Y", 0.2884, 0.9981, 0.2643], ["O", 0.288, 0.1966, 0.365], ["O", 0.6272, 0.0875, 0.0517], ["O", 0.0451, 0.2717, 0.5167], ["Y", 0.7846, 0.1472, 0.9832], ["O", 0.1988, 0.9029, 0.1123], ["Y", 0.22, 0.5791, 0.2941], ["O", 0.3052, 0.1982, 0.851], ["Y", 0.6199, 0.3912, 0.0211], ["Y", 0.9344, 0.7215, 0.3117], ["O", 0.1718, 0.4354, 0.4118], ["Y", 0.5082, 0.7828, 0.3405], ["Y", 0.0576, 0.0377, 0.0886], ["O", 0.8606, 0.1096, 0.3713], ["O", 0.9492, 0.3176, 0.8313], ["Y", 0.6913, 0.8559, 0.7649], ["O", 0.2776, 0.6501, 0.1121], ["Y", 0.9042, 0.251, 0.6519], ["Y", 0.1319, 0.2816, 0.2637], ["O", 0.9494, 0.8985, 0.3961], ["O", 0.9554, 0.3741, 0.2846], ["Y", 0.9496, 0.7264, 0.6044], ["Y", 0.5931, 0.6037, 0.8236], ["Ga", 0.6476, 0.1312, 0.7266], ["O", 0.0869, 0.236, 0.0783], ["Y", 0.7718, 0.0049, 0.5104], ["O", 0.0468, 0.6021, 0.2069], ["Y", 0.794, 0.2597, 0.2828], ["Y", 0.2418, 0.0148, 0.7865], ["O", 0.429, 0.395, 0.4265], ["Y", 0.3983, 0.0411, 0.5442], ["O", 0.7154, 0.9136, 0.3147], ["O", 0.5966, 0.6223, 0.4075], ["Y", 0.9538, 0.9611, 0.7651], ["O", 0.407, 0.6849, 0.8612], ["O", 0.4891, 0.4648, 0.8963], ["O", 0.074, 0.0645, 0.8849], ["O", 0.3063, 0.4345, 0.6595], ["Y", 0.2098, 0.5992, 0.7887], ["Y", 0.5863, 0.3047, 0.4985], ["O", 0.5896, 0.2251, 0.847], ["O", 0.9583, 0.6051, 0.9781], ["O", 0.7887, 0.6028, 0.2016], ["O", 0.1863, 0.7622, 0.8955], ["O", 0.3096, 0.6708, 0.6409], ["Y", 0.2156, 0.7903, 0.5245], ["O", 0.3832, 0.9661, 0.9063], ["O", 0.235, 0.9528, 0.4392], ["Y", 0.991, 0.4623, 0.4633], ["Y", 0.4503, 0.1308, 0.9807], ["O", 0.5572, 0.4728, 0.1841], ["O", 0.4718, 0.9646, 0.3869], ["O", 0.7221, 0.4138, 0.3923], ["O", 0.7808, 0.0669, 0.8065], ["O", 0.8204, 0.8655, 0.6288], ["O", 0.0393, 0.5889, 0.7047], ["O", 0.934, 0.8345, 0.1449], ["O", 0.2208, 0.1161, 0.6157], ["O", 0.7369, 0.5255, 0.9406], ["Y", 0.2542, 0.2986, 0.529], ["O", 0.7218, 0.1972, 0.5944], ["Y", 0.4289, 0.3336, 0.7659], ["Ga", 0.665, 0.5308, 0.2886], ["O", 0.346, 0.9015, 0.6625], ["Y", 0.8947, 0.5117, 0.8067], ["O", 0.8597, 0.4324, 0.6147], ["Y", 0.071, 0.0596, 0.472], ["O", 0.1048, 0.0839, 0.269], ["O", 0.6344, 0.7615, 0.9254], ["O", 0.5662, 0.4585, 0.6381], ["Y", 0.5784, 0.0282, 0.2268], ["O", 0.5577, 0.7263, 0.6655], ["O", 0.7777, 0.6421, 0.7204], ["Y", 0.3631, 0.809, 0.012], ["O", 0.602, 0.2044, 0.3223], ["O", 0.4661, 0.8578, 0.1743], ["O", 0.4087, 0.1093, 0.1697], ["O", 0.9338, 0.069, 0.6061], ["Y", 0.915, 0.4784, 0.1195], ["O", 0.3491, 0.6902, 0.398], ["O", 0.597, 0.9976, 0.6491], ["Ga", 0.4127, 0.7704, 0.7231], ["O", 0.8634, 0.6257, 0.4605], ["O", 0.0809, 0.8659, 0.6486], ["Y", 0.0964, 0.7308, 0.0561], ["O", 0.2106, 0.4479, 0.9121], ["O", 0.0862, 0.6733, 0.4412], ["O", 0.8694, 0.0693, 0.1346], ["Y", 0.346, 0.4821, 0.0375], ["O", 0.4472, 0.3097, 0.0572], ["O", 0.8613, 0.8422, 0.8786], ["Y", 0.421, 0.5507, 0.5354], ["O", 0.4528, 0.217, 0.6074]]}, "structure_after_r2scan": {"lattice_angstrom": [[11.511, 0.136, -0.265], [0.136, 11.272, -0.699], [-0.265, -0.699, 11.357]], "sites_fractional": [["Ga", 0.8766, 0.9818, 0.2774], ["O", 0.274, 0.3967, 0.1972], ["O", 0.7742, 0.3019, 0.0915], ["Y", 0.8082, 0.7568, 0.0236], ["Y", 0.1234, 0.2803, 0.9114], ["Y", 0.7151, 0.581, 0.5451], ["Y", 0.4242, 0.2761, 0.2575], ["Y", 0.2726, 0.0045, 0.2624], ["O", 0.2849, 0.192, 0.3536], ["O", 0.6159, 0.0396, 0.0494], ["O", 0.0554, 0.2787, 0.5201], ["Y", 0.7623, 0.1067, 0.9909], ["O", 0.1896, 0.8945, 0.1049], ["Y", 0.2108, 0.5657, 0.3057], ["O", 0.3036, 0.1841, 0.8688], ["Y", 0.6239, 0.3882, 0.0069], ["Y", 0.9297, 0.7198, 0.3205], ["O", 0.1681, 0.4289, 0.4116], ["Y", 0.4623, 0.7303, 0.2872], ["Y", 0.0305, 0.002, 0.0716], ["O", 0.8699, 0.1294, 0.3969], ["O", 0.9702, 0.3404, 0.8128], ["Y", 0.6873, 0.8529, 0.744], ["O", 0.2962, 0.6542, 0.1541], ["Y", 0.9068, 0.2639, 0.6373], ["Y", 0.1184, 0.2872, 0.2556], ["O", 0.9529, 0.9098, 0.4063], ["O", 0.9425, 0.3775, 0.2932], ["Y", 0.9664, 0.7297, 0.6173], ["Y", 0.5895, 0.5986, 0.8222], ["Ga", 0.6324, 0.1365, 0.7144], ["O", 0.0508, 0.3169, 0.0783], ["Y", 0.7823, 0.0044, 0.511], ["O", 0.0452, 0.5933, 0.2069], ["Y", 0.7897, 0.2552, 0.2809], ["Y", 0.233, 0.0217, 0.764], ["O", 0.4293, 0.3869, 0.4375], ["Y", 0.4149, 0.031, 0.5349], ["O", 0.732, 0.9263, 0.3133], ["O", 0.5993, 0.6499, 0.3977], ["Y", 0.9462, 0.986, 0.7728], ["O", 0.4139, 0.682, 0.859], ["O", 0.4873, 0.4613, 0.8989], ["O", 0.0804, 0.0778, 0.8977], ["O", 0.3256, 0.4382, 0.6626], ["Y", 0.2207, 0.5767, 0.7798], ["Y", 0.596, 0.3111, 0.5076], ["O", 0.5774, 0.2118, 0.8604], ["O", 0.945, 0.62, 0.9812], ["O", 0.7914, 0.605, 0.2012], ["O", 0.1875, 0.7114, 0.9218], ["O", 0.2973, 0.6841, 0.654], ["Y", 0.2188, 0.799, 0.5259], ["O", 0.3757, 0.9329, 0.8751], ["O", 0.2208, 0.9522, 0.43], ["Y", 0.9935, 0.4679, 0.4783], ["Y", 0.4512, 0.1123, 0.98], ["O", 0.5458, 0.5264, 0.1621], ["O", 0.4477, 0.9346, 0.3585], ["O", 0.6984, 0.4233, 0.3737], ["O", 0.7606, 0.0591, 0.7981], ["O", 0.8344, 0.8727, 0.6335], ["O", 0.0433, 0.5712, 0.6877], ["O", 0.9466, 0.8408, 0.1631], ["O", 0.2442, 0.1351, 0.6151], ["O", 0.7368, 0.5033, 0.9151], ["Y", 0.2596, 0.3032, 0.5223], ["O", 0.7248, 0.1956, 0.6031], ["Y", 0.4037, 0.3171, 0.7859], ["Ga", 0.6663, 0.5459, 0.2773], ["O", 0.3536, 0.9082, 0.6447], ["Y", 0.8923, 0.5237, 0.8005], ["O", 0.8432, 0.4361, 0.5968], ["Y", 0.0679, 0.0745, 0.4669], ["O", 0.0903, 0.0913, 0.2507], ["O", 0.6641, 0.7709, 0.9059], ["O", 0.5842, 0.4825, 0.6331], ["Y", 0.5702, 0.9945, 0.2263], ["O", 0.5445, 0.7273, 0.673], ["O", 0.7957, 0.6681, 0.7159], ["Y", 0.3495, 0.804, 0.0059], ["O", 0.5983, 0.1908, 0.3276], ["O", 0.4907, 0.8252, 0.1391], ["O", 0.3999, 0.0873, 0.1574], ["O", 0.9541, 0.0786, 0.6193], ["Y", 0.9142, 0.4591, 0.1117], ["O", 0.3401, 0.6733, 0.4143], ["O", 0.5997, 0.9892, 0.6206], ["Ga", 0.4057, 0.7924, 0.7441], ["O", 0.869, 0.6314, 0.4647], ["O", 0.0953, 0.877, 0.6786], ["Y", 0.1016, 0.7121, 0.0778], ["O", 0.2437, 0.4291, 0.9011], ["O", 0.0835, 0.6757, 0.4482], ["O", 0.8614, 0.0809, 0.1562], ["Y", 0.3647, 0.4779, 0.0584], ["O", 0.4671, 0.3005, 0.0706], ["O", 0.8855, 0.918, 0.9417], ["Y", 0.423, 0.5619, 0.5523], ["O", 0.4839, 0.2118, 0.6216]]}, "run_times": ["r²SCAN and HSE06 on the channel's crystal in our DFT code (8 atoms): 26 s on 16 vCPUs (Intel Xeon).", "melt, quench and vibrations of the glass with PET-MAD, 6 runs (100 atoms): 735 to 2,559 s each on 4 vCPUs (AMD EPYC, Intel Xeon).", "r²SCAN relaxation of the glass in our DFT code, 6 runs (100 atoms): 115 to 402 s each on 16 vCPUs (AMD EPYC, Intel Xeon).", "levels of the glass in our DFT code, once with HSE06 and twice with dielectric-dependent PBE0, 6 runs (100 atoms): 218 to 368 s each on 16 vCPUs (AMD EPYC).", "melt and quench of the insulator on the channel with PET-MAD, 10 runs (214 atoms): 876 to 2,015 s each on 16 vCPUs (AMD EPYC).", "r²SCAN relaxation of the stack in our DFT code, 10 runs (214 atoms): 129 to 292 s each on 16 vCPUs (AMD EPYC, Intel Xeon)."]}